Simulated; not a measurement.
{"formula": "HfZrSeS5", "space_group": "Pm", "property": "infrared spectrum", "method": {"name": "r²SCAN+rVV10, from the harmonic vibrations at Γ and the Born charges, with the response to a field in r²SCAN", "program": "dft", "known_error": "In our tests of r²SCAN on 200 measured infrared and Raman lines of 41 crystals, half of the frequencies were within 1.6% and nine in ten within 7%, soft ones worst, but no intensity was compared with a measurement."}, "notes": ["By symmetry, the optical modes are 14A′ + 7A″, seen in both Raman and infrared spectra.", "Only a few kinds of bond are examined in naming a mode's motion, so it may also stretch others.", "The lines are at their harmonic, transverse frequencies. Stability away from Γ wasn't calculated. Intensities are areas, averaged over directions and for a mole of the formula as it's written. A relative one has the largest as 100. Brackets give the direction of the field that is absorbed. Only the main shares of the kinetic energy are given.", "The values leave out spin–orbit coupling.", "The remaining notes are on the crystal's structure and ground state.", "The gap in r²SCAN+rVV10 is typically 20 to 30% too narrow, by our tests."], "caution": "The crystal's structure or ground state is in some doubt; see the notes after the results.", "structure": {"cell": {"a": 5.131, "b": 3.636, "c": 9.22, "beta": 97.88}, "sites": [["Hf", "1a", 0, 0, 0], ["Zr", "1b", 0.4267, 0.5, 0.6975], ["Se", "1a", 0.1695, 0, 0.504], ["S", "1a", 0.4755, 0, 0.9024], ["S", "1a", 0.6064, 0, 0.5358], ["S", "1b", 0.246, 0.5, 0.1679], ["S", "1b", 0.8415, 0.5, 0.171], ["S", "1b", 0.9516, 0.5, 0.7989]], "relaxed_in": "r²SCAN+rVV10", "starting_structure": "a calculated one, made by putting other elements into a structure from the Materials Project or the Crystallography Open Database and relaxing it with the learned potential PET-OMat"}, "values": {"infrared_active_lines": 21, "strongest_line_cm-1": 239, "its_intensity_km_per_mol": 593, "total_intensity_km_per_mol": 1856, "highest_polar_longitudinal_frequency_cm-1": 531, "lines": [{"frequency_cm-1": 69, "symmetry": "A′ (⊥ b)", "relative_intensity": 0, "raman_active": true, "kinetic_energy": "Se 39%, Hf 30%, S 23%"}, {"frequency_cm-1": 77, "symmetry": "A″ (∥ b)", "relative_intensity": 0, "raman_active": true, "kinetic_energy": "Se 56%, Hf 27%"}, {"frequency_cm-1": 99, "symmetry": "A′ (⊥ b)", "relative_intensity": 0, "raman_active": true, "kinetic_energy": "S 38%, Se 37%, Zr 20%"}, {"frequency_cm-1": 99, "symmetry": "A″ (∥ b)", "relative_intensity": 0, "raman_active": true, "kinetic_energy": "S 46%, Zr 24%, Se 21%", "motion": "turns SeS groups"}, {"frequency_cm-1": 113, "symmetry": "A′ (⊥ b)", "relative_intensity": 0, "raman_active": true, "kinetic_energy": "S 69%, Hf 15%"}, {"frequency_cm-1": 117, "symmetry": "A″ (∥ b)", "relative_intensity": 0, "raman_active": true, "kinetic_energy": "S 99%", "motion": "turns S₂ groups"}, {"frequency_cm-1": 130, "symmetry": "A′ (⊥ b)", "relative_intensity": 0, "raman_active": true, "kinetic_energy": "S 34%, Hf 30%, Zr 25%"}, {"frequency_cm-1": 205, "symmetry": "A″ (∥ b)", "relative_intensity": 68, "raman_active": true, "kinetic_energy": "S 72%, Hf 27%", "motion": "shifts S₂ groups"}, {"frequency_cm-1": 206, "symmetry": "A′ (⊥ b)", "relative_intensity": 9, "raman_active": true, "kinetic_energy": "S 45%, Se 34%, Zr 19%"}, {"frequency_cm-1": 214, "symmetry": "A″ (∥ b)", "relative_intensity": 0, "raman_active": true, "kinetic_energy": "S 84%", "motion": "stretches Zr–S"}, {"frequency_cm-1": 239, "symmetry": "A″ (∥ b)", "relative_intensity": 100, "raman_active": true, "kinetic_energy": "S 62%, Zr 37%", "motion": "stretches Zr–S"}, {"frequency_cm-1": 240, "symmetry": "A″ (∥ b)", "relative_intensity": 19, "raman_active": true, "kinetic_energy": "S 96%", "motion": "stretches Hf–S"}, {"frequency_cm-1": 246, "symmetry": "A′ (⊥ b)", "relative_intensity": 5, "raman_active": true, "kinetic_energy": "S 79%", "motion": "stretches Hf–S"}, {"frequency_cm-1": 255, "symmetry": "A′ (⊥ b)", "relative_intensity": 14, "raman_active": true, "kinetic_energy": "S 69%, Hf 16%", "motion": "stretches Hf–S"}, {"frequency_cm-1": 259, "symmetry": "A′ (⊥ b)", "relative_intensity": 15, "raman_active": true, "kinetic_energy": "S 76%, Hf 16%", "motion": "stretches Hf–S"}, {"frequency_cm-1": 271, "symmetry": "A′ (⊥ b)", "relative_intensity": 36, "raman_active": true, "kinetic_energy": "S 58%, Zr 28%", "motion": "stretches Hf–S and Zr–S"}, {"frequency_cm-1": 316, "symmetry": "A′ (⊥ b)", "relative_intensity": 0, "raman_active": true, "kinetic_energy": "S 94%", "motion": "stretches Hf–S and Zr–S"}, {"frequency_cm-1": 325, "symmetry": "A′ (⊥ b)", "relative_intensity": 1, "raman_active": true, "kinetic_energy": "S 94%", "motion": "stretches Zr–S"}, {"frequency_cm-1": 344, "symmetry": "A′ (⊥ b)", "relative_intensity": 18, "raman_active": true, "kinetic_energy": "S 82%", "motion": "stretches Zr–S"}, {"frequency_cm-1": 415, "symmetry": "A′ (⊥ b)", "relative_intensity": 20, "raman_active": true, "kinetic_energy": "S 76%, Se 19%", "motion": "stretches Se–S"}, {"frequency_cm-1": 529, "symmetry": "A′ (⊥ b)", "relative_intensity": 5, "raman_active": true, "kinetic_energy": "S 100%", "motion": "stretches S–S"}]}, "ground_state": {"method": "r²SCAN+rVV10", "program": "dft", "energy_above_hull_meV_per_atom": 10, "magnetic_order": "none"}, "notes_on_the_results": {"notes": ["The Born charges, as means over directions and each element's atoms, are 3.67 for Hf, 3.41 for Zr, −0.31 for Se and −1.35 for S. A line's dipole needn't follow from the mean Born charges, since their principal values run from 2.32 to 5.71 for Hf, from 2.03 to 5.50 for Zr, from −1.56 to 0.99 for Se and from −2.45 to −0.07 for S.", "The remaining notes are on the crystal's structure and ground state.", "The crystal's relaxation moved far from the starting structure."]}, "run_times": {"this_property": ["r²SCAN+rVV10 finite-difference Γ-point phonons with their ground state (8 atoms, 150 k-points): 97 s on 16 vCPUs (AMD EPYC).", "r²SCAN DFPT permittivity and Born charges with their ground state (8 atoms, 150 k-points, 585-point k-mesh for the density and further k-points of its own for the field's response): 1.8 min on 16 vCPUs (Intel Xeon).", "Together these used 54 vCPU-minutes."]}}